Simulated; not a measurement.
{"formula": "YFeRuB2", "space_group": "I-4m2", "property": "magnetic moments under pressure", "method": {"name": "r²SCAN, from cells of slightly less and more volume with the shape and atoms relaxed, at 0 K", "program": "dft", "known_error": "In our tests of r²SCAN on three strongly magnetic metals, the net moment's fall with pressure was within 12% of the measured one in two of them, but three times too small in YFe₂, and in 29 crystals whose d ln m/d ln V was 1 or more, another meta-GGA found no magnetic order in half, and typically differed by a factor of two in the rest."}, "notes": ["The remaining notes are on the crystal's structure and ground state.", "r²SCAN puts the magnetic metals Cr, Fe and Co too low in energy beside many of their compounds, so one that has been made can seem unstable, most of all where that element is among its competing phases.", "r²SCAN can give a metal moments that are too large, or that the real one lacks, and can choose the wrong order."], "caution": "Some of these results are doubtful; see the notes after them.", "structure": {"cell": {"a": 3.638, "c": 9.846}, "sites": [["Y", "2a", 0, 0, 0], ["Fe", "2c", 0, 0.5, 0.25], ["Ru", "2d", 0, 0.5, 0.75], ["B", "4e", 0, 0, 0.3638]], "relaxed_in": "r²SCAN", "starting_structure": "a calculated one from the Alexandria database"}, "values": {"log_moment_slope_with_log_volume": -0.35, "hydrostatic_bulk_modulus_GPa": 101}, "ground_state": {"method": "r²SCAN", "program": "dft", "energy_above_hull_meV_per_atom": 94, "magnetic_order": "ferromagnetic"}, "notes_on_the_results": {"notes": ["With 2% less and more volume (steps of 0.02 in ln V), and the shape and atoms relaxed, in the same magnetic order, the pressure changes by +1.99 and −2.03 GPa, which is a bulk modulus of 101 GPa. Each 1% of volume changes a by 0.27% and c by 0.45%.", "The integral of the spin density's size, which is 0.60 μB per atom, changes by +0.66% when squeezed and by −0.73% when stretched, so d ln m/d ln V is −0.35. The net moment changes by +0.014 and −0.034 μB per formula unit.", "Its elastic constants give a hydrostatic bulk modulus of 95.6 GPa instead, so the modulus and any slopes are rough."]}, "run_times": {"this_property": ["r²SCAN relaxation in a fixed cell, 7 runs (5 atoms, 1,600 k-points, spin-polarised): from 8 s to 17 s (both of those: 3 steps) on 16 vCPUs (AMD EPYC), summing to 86 s."]}}